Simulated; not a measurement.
{"formula": "Eu2Mo3O10(SeO3)2·H2O", "space_group": "P2_1/m", "property": "magnetic ground state among collinear orders", "method": {"name": "r²SCAN", "program": "dft", "known_error": "On compounds whose moments are Eu's in our tests, it told rightly whether a magnet has a net moment or is an antiferromagnet in 40 of 65, gave a net moment to 25 of the 51 antiferromagnets, and gave moments to all 6 that have no magnetic order. Its competing phases and elements may have used any of our builds. Put on one zero, their energies agreed within 0.13 meV per atom in nine of ten, but about one magnetic run in fifty ended in another state."}, "notes": ["The moments are spins alone, and a site's is that within a sphere whose radius is about 0.4 of its atom's shortest bond.", "A label such as Eu1 counts that element's sites, in the structure's order.", "The polarisation is averaged over about 0.1 eV.", "r²SCAN can make the volume of a compound of divalent Eu 5% too small. It also binds trivalent Eu too weakly, by about 0.6 eV for each Eu atom beyond its usual error, in our test against measurement.", "r²SCAN can choose the wrong magnetic order in a metal."], "caution": "Some of these results are doubtful; see the notes after them.", "values": {"magnetic_order": "ferromagnetic", "kind_of_order_is_decided_in_this_method": false, "net_moment_μB_per_formula_unit": 12.0, "magnetisation_T": 0.4, "site_moments_μB": {"Eu1": 5.98, "Eu2": 5.97, "O6": -0.07, "O9": -0.05}, "spin_polarisation_at_fermi_level_percent": 97, "whole_band_gap_of_the_insulating_spin_eV": 2.08, "list_of_orders_from_another_structure_or_filling": [{"order": "parallel spins with another filling of the orbitals", "energy_meV_per_magnetic_atom": -37}, {"order": "spins opposed in none of the Eu1–Eu1 pairs at 4.12 Å, none of the Eu2–Eu2 pairs at 5.72 Å, all of the Eu1–Eu2 pairs at 5.97 Å and none of the Eu2–Eu2 pairs at 6.40 Å", "energy_meV_per_magnetic_atom": -32}, {"order": "spins opposed in half of the Eu1–Eu1 pairs at 4.12 Å, half of the Eu2–Eu2 pairs at 5.72 Å, half of the Eu1–Eu2 pairs at 5.97 Å and half of the Eu2–Eu2 pairs at 6.40 Å", "energy_meV_per_magnetic_atom": -32}, {"order": "parallel spins", "energy_meV_per_magnetic_atom": 0}, {"order": "spins opposed in all of the Eu1–Eu1 pairs at 4.12 Å, all of the Eu2–Eu2 pairs at 5.72 Å, none of the Eu1–Eu2 pairs at 5.97 Å and all of the Eu2–Eu2 pairs at 6.40 Å", "energy_meV_per_magnetic_atom": 3.2}]}, "structure": {"cell": {"a": 6.867, "b": 7.263, "c": 14.278, "beta": 99.62}, "sites": [["Eu", "2e", 0.1233, 0.25, 0.0417], ["Eu", "2e", 0.7483, 0.25, 0.6205], ["Mo", "2e", 0.6384, 0.25, 0.1687], ["Mo", "4f", 0.2828, 0.0046, 0.639], ["H", "4f", 0.2533, 0.1442, 0.853], ["Se", "2e", 0.2591, 0.25, 0.3117], ["Se", "2e", 0.7069, 0.25, 0.8856], ["O", "2e", 0.2037, 0.25, 0.8846], ["O", "2e", 0.3123, 0.25, 0.2004], ["O", "2e", 0.3944, 0.25, 0.6345], ["O", "2e", 0.488, 0.25, 0.0576], ["O", "2e", 0.7332, 0.25, 0.3238], ["O", "2e", 0.78, 0.25, 0.7793], ["O", "2e", 0.8774, 0.25, 0.142], ["O", "4f", 0.0459, 0.0707, 0.6489], ["O", "4f", 0.1549, 0.5747, 0.0552], ["O", "4f", 0.2563, 0.561, 0.5207], ["O", "4f", 0.3736, 0.5075, 0.7859], ["O", "4f", 0.3945, 0.0628, 0.3583]], "relaxed_in": "r²SCAN", "starting_structure": "a measured one from the Crystallography Open Database"}, "ground_state": {"method": "r²SCAN", "program": "dft", "energy_above_hull_meV_per_atom": 0}, "notes_on_the_results": {"notes": ["By their coarse meshes of k-points, the list's energies can be several meV off.", "The runs in the list of orders had another structure, spin state or filling of the orbitals than the ground state, so their energies don't measure the coupling of its spins.", "Its Eu has a moment of about 6 μB, which marks it as trivalent, or nearly so. The real trivalent ion has no moment in its ground state, since its orbital moment, which is left out here, cancels its spin. r²SCAN also puts its one empty majority-spin 4f level at or just above the Fermi level, which closes any real gap or makes it far too narrow.", "The magnetic order is undecided, since the lowest states are too close to rank with confidence. One of them has opposed spins and no net moment, and the values are for another.", "This is the lowest state found from 17 collinear starts. The list's distances and energies, per Eu, are from rougher runs with fewer k-points, on the structure to which parallel spins first relaxed. With the two compared states relaxed and with the full k-points, the best other state (spins opposed in all of the Eu1–Eu1 pairs at 4.12 Å, all of Eu2–Eu2 at 5.72 Å, none of Eu1–Eu2 at 5.97 Å and all of Eu2–Eu2 at 6.40 Å) lies 2.5 meV per Eu higher. The list leaves out further states, from +1.3 up.", "Parallel spins gain 42 meV per Eu by a distortion that changes the crystal's symmetry, to which an opposed order led, and the comparison allows for that. Much of that gain may come from another filling of the f orbitals, and not from the atoms' moves.", "A distortion to a lower symmetry strains the crystal by up to 0.3% and shifts atoms by up to 0.06 Å, which is averaged out in the structure that is given.", "The ground state's Fermi level lies about 0.3 eV below a gap of about 1.6 eV, with 4 holes between them for every 52 atoms. It is a half-metal, with its gap in the minority spin. r²SCAN puts europium's filled 4f states too high, which often closes a gap, and then makes its magnetic order and spin polarisation unreliable. In that functional the crystal's electrons nearly fill whole bands, so the real one may well be a semiconductor."]}}